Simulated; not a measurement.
{"formula": "Ta2TeS3", "space_group": "Imm2", "property": "plasma frequency and Fermi velocity", "method": {"name": "r²SCAN+rVV10", "program": "The DFT code and BoltzTraP2 26.3.1", "known_error": "In our tests on 28 metals, its plasma frequencies missed the measured ones by 13% in the median and were mostly too high, most of all in the magnets Fe and FeSn, at 1.7 and 2.6 times the measured."}, "notes": ["BoltzTraP2 interpolated the bands from 8453 irreducible k-points. The sums over the Fermi surface are at 300 K, without spin–orbit coupling. The plasma frequency is Drude's, unscreened. All electrons are taken to have one mean free path λ, which isn't calculated. Correlations that make electrons heavier are left out."], "structure": {"cell": {"a": 3.366, "b": 26.246, "c": 5.881}, "sites": [["Ta", "2a", 0, 0, 0], ["Ta", "2b", 0, 0.5, 0.0178], ["Ta", "4d", 0, 0.2506, 0.0116], ["Te", "4d", 0, 0.3267, 0.6814], ["S", "4d", 0, 0.0574, 0.3396], ["S", "4d", 0, 0.1944, 0.678], ["S", "4d", 0, 0.4405, 0.3426]], "relaxed_in": "r²SCAN+rVV10", "starting_structure": "a calculated one, made by putting other elements into a structure from the Materials Project or the Crystallography Open Database and relaxing it with the learned potential PET-OMat"}, "values": {"plasma_frequency_eV": 2.34, "rms_fermi_velocity_1e5_m_per_s": 2.67, "resistivity_times_mean_free_path_1e-16_ohm_m2": 25.2, "lowest_plasma_frequency_eV": 0.63, "highest_plasma_frequency_eV": 3.04, "resistivity_times_mean_free_path_along_best_axis_1e-16_ohm_m2": 14.3, "resistivity_times_mean_free_path_along_worst_axis_1e-16_ohm_m2": 353}, "ground_state": {"method": "r²SCAN+rVV10", "program": "dft", "energy_above_hull_meV_per_atom": 66, "magnetic_order": "none"}, "notes_on_the_results": {"notes": ["The plasma frequency is 3.04 eV along c, 2.61 along a and 0.63 along b, with a root mean square of 2.34. On their own k-mesh, these sums have 0.64 states per eV and atom at the Fermi level.", "The resistivity times λ is 14.3 × 10⁻¹⁶ Ω m² along c, 21.5 along a and 353 along b, with a harmonic mean of 25.2."]}, "run_times": {"this_property": ["r²SCAN+rVV10 single point with band energies, 26 runs (12 atoms, 192 k-points): from 7 s (bands at 73 k-points) to 64 s (bands at 705 k-points) on 16 vCPUs (AMD EPYC), summing to 19 min.", "BoltzTraP2, band interpolation and Boltzmann transport, 5 runs (12 atoms, 6 bands): from 2 s (73 irreducible k-points) to 50 s (2,856 irreducible k-points) on 4 vCPUs (Intel Xeon), summing to 63 s.", "BoltzTraP2, band interpolation and Boltzmann transport (12 atoms, 6 bands, 8,453 irreducible k-points): 3.2 min on 32 vCPUs (AMD EPYC).", "Together these used 6.8 vCPU-hours."]}}